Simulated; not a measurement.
{"formula": "C18H15Cl6NO5", "space_group": "P1", "property": "band gap", "method": {"name": "HSE06, without phonons or spin–orbit coupling, but for the values that name the coupling", "program": "dft", "known_error": "In our tests on crystals of molecules or rare-gas atoms, HSE06's gap was 2 to 4.6 eV narrower than our G₀W₀'s and 3.8 narrower than one measured band gap, though 0.3 above one edge of absorption."}, "notes": ["HSE06's band edges were sought on its k-mesh, at points where the ground state's bands lie at or near their edges, and where its own levels pointed to a narrower gap. So a place that symmetry doesn't fix is usually taken from those bands, and is only rough.", "Coordinates of k are in the reciprocal axes of the conventional cell."], "values": {"band_gap_eV": 4.05, "gap_type": "direct", "valence_top_at": "near k = (−0.53, 0.34, 0.17)", "conduction_bottom_at": "near k = (−0.53, 0.34, 0.17)", "least_direct_gap_eV": 4.05, "band_gap_with_spin_orbit_eV": 4.04}, "structure": {"cell": {"a": 7.177, "b": 7.045, "c": 10.805, "alpha": 99.06, "beta": 104.46, "gamma": 100.96}, "sites": [["C", "1a", 0, 0, 0], ["C", "1a", -0.0185, 0.4818, 0.5849], ["C", "1a", 0.0092, 0.4897, 0.7168], ["C", "1a", 0.0354, 0.9956, 0.8668], ["C", "1a", 0.0389, 0.0082, 0.2683], ["C", "1a", 0.0664, 0.0181, 0.4015], ["C", "1a", 0.1421, 0.5455, 0.5392], ["C", "1a", 0.1994, 0.0719, 0.2221], ["C", "1a", 0.1969, 0.5631, 0.8093], ["C", "1a", 0.2544, 0.0897, 0.4901], ["C", "1a", 0.3293, 0.6195, 0.6286], ["C", "1a", 0.3562, 0.6297, 0.7614], ["C", "1a", 0.3884, 0.1423, 0.3122], ["C", "1a", 0.3805, 0.6374, 0.1729], ["C", "1a", 0.4156, 0.1501, 0.4441], ["C", "1a", 0.408, 0.6362, 0.037], ["C", "1a", 0.5419, 0.4978, 0.018], ["C", "1a", 0.8693, 0.1423, 0.0161], ["H", "1a", 0.1018, 0.1443, 0.8595], ["H", "1a", 0.1372, 0.9023, 0.8555], ["H", "1a", 0.11, 0.4871, 0.9641], ["H", "1a", 0.2815, 0.7319, 0.1896], ["H", "1a", 0.3147, 0.4881, 0.1796], ["H", "1a", 0.4842, 0.7849, 0.0338], ["H", "1a", 0.504, 0.6909, 0.8273], ["H", "1a", 0.5218, 0.6934, 0.2485], ["H", "1a", 0.562, 0.203, 0.5128], ["H", "1a", 0.6015, 0.1674, 0.9611], ["H", "1a", 0.8096, 0.4768, 0.0752], ["H", "1a", 0.8354, 0.4266, 0.5161], ["H", "1a", 0.8965, 0.936, 0.789], ["H", "1a", 0.8909, 0.948, 0.2026], ["H", "1a", 0.9267, 0.8526, 0.0072], ["O", "1a", 0.1886, 0.0687, 0.0948], ["O", "1a", 0.4789, 0.3266, 0.9553], ["O", "1a", 0.681, 0.0615, 0.9611], ["O", "1a", 0.7295, 0.5795, 0.0805], ["O", "1a", 0.9391, 0.3179, 0.0696], ["N", "1a", 0.2177, 0.5763, 0.9403], ["Cl", "1a", 0.104, 0.5289, 0.3737], ["Cl", "1a", 0.293, 0.1073, 0.6554], ["Cl", "1a", 0.5328, 0.6997, 0.5759], ["Cl", "1a", 0.5914, 0.2195, 0.2579], ["Cl", "1a", 0.8045, 0.4085, 0.7699], ["Cl", "1a", 0.864, 0.939, 0.4551]], "relaxed_in": "r²SCAN+rVV10", "starting_structure": "a measured one from the Crystallography Open Database"}, "ground_state": {"method": "r²SCAN+rVV10", "program": "dft", "energy_above_hull_meV_per_atom": 242, "band_gap_eV": 3.24, "magnetic_order": "none"}, "notes_on_the_results": {"notes": ["The valence bands are as high at the zone-boundary point k = (−0.5, 0.5, 0.5), to within 0.01 eV.", "The gap with spin–orbit coupling is HSE06's, less the 0.01 eV that the coupling takes from the gap in r²SCAN on this structure."]}, "run_times": {"this_property": ["HSE06 single point with band energies (45 atoms, 12 k-points, bands at 5 k-points): 33 s on 16 vCPUs (AMD EPYC).", "r²SCAN single point, 2 runs (45 atoms): 10 s (24 k-points) and 22 s (84 k-points) on 16 vCPUs (AMD EPYC).", "r²SCAN single point with band energies, 3 runs (45 atoms, 24 k-points): from 21 s (bands at 39 k-points) to 40 s (bands at 111 k-points) on 16 vCPUs (AMD EPYC), summing to 83 s.", "r²SCAN+SOC single point with band energies (45 atoms, 24 k-points, with a search for the band edges over many further k-points): 2.6 min on 16 vCPUs (AMD EPYC).", "Together these used 81 vCPU-minutes.", "Of these, the runs added for a study of the band edges with spin–orbit coupling (methods run: r²SCAN, r²SCAN+SOC) used 73 vCPU-minutes.", "A calculation may also rest on runs that weren't added for it."]}}